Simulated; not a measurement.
{"formula": "BaAg2SiTe2Se2", "space_group": "C2", "property": "refractive index and optical absorption", "method": {"name": "r²SCAN+rVV10 by independent particles, moved to HSE06's gap, without excitons, local fields, phonons or spin–orbit coupling", "program": "dft", "known_error": "In our tests on 54 crystals with direct gaps over 1.2 eV, it missed the refractive index measured below the gap by 3% on average, while Abbe numbers were about a quarter too high, and absorption near the edge was often only half the measured."}, "notes": ["The onsets share the error of HSE06's gap. In our tests on 80 compounds of Cu or Ag, HSE06 missed the measured gap by 0.35 eV on average, and was usually too narrow.", "Coordinates of k are in the reciprocal axes of the conventional cell.", "The remaining notes are on the crystal's structure and ground state.", "r²SCAN+rVV10 puts Cu's and Ag's filled d levels too high, so such a compound's gap is typically 0.6 to 1.1 eV too narrow, and can close."], "caution": "Some of these results are doubtful; see the notes after them.", "structure": {"cell": {"a": 11.066, "b": 7.458, "c": 7.248, "beta": 129.98}, "sites": [["Ag", "4c", 0.1793, 0, 0.1977], ["Ba", "2a", 0, 0.4859, 0], ["Si", "2b", 0, 0.0245, 0.5], ["Te", "4c", 0.1539, 0.8118, 0.8509], ["Se", "4c", 0.1618, 0.195, 0.4782]], "relaxed_in": "r²SCAN+rVV10", "starting_structure": "a calculated one from the Open Quantum Materials Database"}, "values": {"refractive_index_at_long_wavelengths": 2.73, "electronic_permittivity": 7.47, "refractive_index_at_589_nm": 3.06, "refractive_index_at_589_nm_by_polarisation": {"perpendicular to the bc plane": 2.89, "along b": 3.12, "along c": 3.17}, "birefringence_at_long_wavelengths": 0.207, "birefringence_at_589_nm": 0.289, "abbe_number": null, "onset_of_direct_absorption_at_1_per_μm_eV": 2.1, "onset_above_band_gap_eV": 1.33, "onset_of_direct_absorption_at_10_per_μm_eV": 2.78, "direct_absorption_at_589_nm_per_μm": 1.0, "efficiency_of_an_ideal_solar_cell_0.5_μm_thick_by_direct_absorption_percent": 9.5}, "ground_state": {"method": "r²SCAN+rVV10", "program": "dft", "energy_above_hull_meV_per_atom": 47, "magnetic_order": "none"}, "notes_on_the_results": {"notes": ["Every transition is moved up by 0.41 eV, which makes the least direct gap 0.77 eV, as in HSE06. That is also its band gap.", "The transition across r²SCAN+rVV10's least direct gap, at the zone-boundary point k = (1, 0, 0), is weak: its Kane energy 2|p|²/m is 0.06 eV, as a mean over polarisations. The first transition at that point whose mean Kane energy is 1 eV or more lies 1.70 eV higher.", "Direct absorption that is under 1 per μm, but can still matter in a thick piece, begins at the least direct gap of 0.77 eV.", "Some polarisation reaches 1 per μm at 1.81 eV, and at 2.32 eV all of them do, a spread of 0.51 eV. The first polarisation lies at 10° from c and the last along b, 90° apart.", "Up to 8 eV, the mean ε₂, smoothed by 0.1 eV, has peaks of 11 at 4.2 eV and 10 at 5.4 eV.", "Light of 589 nm lies above the direct gap, so the index there is the real part of a complex one, which we haven't tested and which can change fast with the wavelength. The mean index rises by 0.3584 from 656 to 486 nm, for an Abbe number of 5.8, which doesn't count, since the crystal absorbs at or near those wavelengths.", "Sunlight (AM1.5G) offers 56.5 mA/cm² above the band gap of 0.77 eV, of which a film 500 nm thick on a mirror, with no reflection at its front, absorbs 22.3. With only the radiative loss of a perfect absorber with that gap, a film's efficiency would be 9.5%. That is as uncertain as the absorption near the edge.", "The shift exceeds the gap that it corrects, so the strength of the absorption near the edge is uncertain. If p, d or f levels of Te form a band edge, spin–orbit coupling mixes them, which can brighten a weak or forbidden transition, though not one that parity forbids, and can shrink the spread between polarisations."]}, "run_times": {"this_property": ["HSE06 single point with band energies (8 atoms, 4×4×4 k-mesh, bands at 1 k-point): 23 s on 16 vCPUs (AMD EPYC).", "HSE06 single point (8 atoms, 4×4×4 k-mesh): 25 s on 16 vCPUs (AMD EPYC).", "r²SCAN+rVV10 single point with independent-particle optics (8 atoms, 160 k-points, 80-point k-mesh for the optics, 105 bands, k·p interpolation between the k-points): 82 s on 4 vCPUs (AMD EPYC).", "r²SCAN+rVV10 single point with independent-particle optics (8 atoms, 160 k-points, 1 k-point for the optics, 16 empty bands): 59 s on 4 vCPUs (AMD EPYC).", "Together these used 22 vCPU-minutes."]}}